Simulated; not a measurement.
{"formula": "SiC", "crystal": "3C-SiC", "space_group": "F-43m", "property": "how much a point defect lowers the lattice thermal conductivity", "of": {"defect": "a vacancy on Si's site", "site": "4a (0, 0, 0)", "charge": 2, "unpaired_electrons": 0, "masses_amu": {"Si": 28.1}, "1e20_per_cm3_as_percent_of_the_atoms": 0.1}, "series": ["Defects on Si's site in 3C-SiC, at a charge of +2, as scatterers of heat", "A vacancy on Si's site in 3C-SiC, at each charge, as a scatterer of heat", "A vacancy on Si's site in different crystals, at a charge of +2, as a scatterer of heat"], "method": {"programs": "VASP 6.6.1 for the forces, phono3py 4.13 for three-phonon scattering and the Boltzmann equation, FourPhonon 1.3 for four-phonon scattering, and our own scripts for the sum over the three lowest branches, isotope scattering (by Tamura's formula), relaxations, force constants and T-matrix", "steps": ["The defect was relaxed in r²SCAN from only 3 starting structures, which ended within 0.01 eV of each other, and the lowest was kept, so a lower structure may have been missed. Its charge and spin were chosen to give a closed shell, and we haven't checked that this charge is the stable one at any Fermi level.", "It was relaxed in r²SCAN in supercells of 64 and 216 sites, and from r²SCAN's structure in HSE06 and in PBEsol in 64, each at that method's own lattice constants, in a uniform background charge. Since one k-point can distort a defect in the small supercell, r²SCAN relaxed it there with 4 symmetric ones, and the force that one alone then leaves was taken out of the other two methods' relaxations. Its distances and stretching constants are given for the large supercell in r²SCAN, and for the small one in the other two.", "In each of those, force constants were calculated for the first neighbours of the vacant site, and for any far-moved or spin-bearing atoms and their neighbours, by moves of ±0.02 Å, with symmetry used for equivalent atoms. In r²SCAN's small supercell that was done for the nearest 16 atoms, out to about the second neighbours, and every method takes the outer ones' part from there. HSE06 and PBEsol take the change from the small supercell to the large one from r²SCAN. Further out, to about 8 Å, the change in the force constants comes from the defect's strain and the pure crystal's third-order constants.", "Each phonon's rate of scattering is the T-matrix's, which holds to all orders for one defect in an endless crystal (after Mingo and others, 2010). It's averaged over the defect's orientations, multiplied by the concentration, and added to the phonon's other rates. A rate that is given for a frequency is a weighted mean over the phonons within about 12% of it, each scaled to it as the fourth power (or within about 20% and as the square, for the pure crystal's). So near a sharp resonance it can be far from the rate at that very frequency. Mass and bonds interfere, so their separate parts don't add up to the whole. A resonance here is a frequency at which one scattering channel's phase shift rises through an odd multiple of π/2, where that channel scatters as strongly as it can. It may be sharp or very broad, and is counted only if the shift goes on by at least 0.1π before it falls back. The shifts are found with the crystal's spectrum smoothed over about 0.2% of its highest frequency, so a resonance that needs a sharper feature of that spectrum, such as a flat band's edge, isn't counted. In 200 tests on coarser grids of frequencies and wavevectors, 96% gave the same result within 3%. In the others the lowest resonance moved by up to 60%, or was found on only one grid.", "The pure crystal was relaxed in each method, at 0 K and with no thermal expansion. HSE06's was relaxed in r²SCAN with the hybrid's change in the forces and stress added, as found in a supercell of 64 atoms.", "Its harmonic force constants come from moving each atom by ±0.02 Å, in r²SCAN in a supercell of 216 atoms. HSE06's and PBEsol's are those, plus the method's own difference from r²SCAN in 64 atoms. Each supercell has one k-point, away from Γ, and a cutoff of 420 eV. The dipoles' long-range part has VASP's Born charges in PBEsol, and the electronic permittivity in r²SCAN from our DFT code. It's multiplied by 1.02 in HSE06 and 0.92 in PBEsol, as fitted to their distant force constants.", "Its third- and fourth-order constants were fitted to the forces in small, randomly shaken supercells, in r²SCAN and in PBEsol. HSE06 has no fit of its own. It takes r²SCAN's, with the third order multiplied by 1.02, the ratio of the two methods' cubic forces in one shaken supercell.", "The conductivity is the lattice's alone, with three-phonon, four-phonon and natural isotope scattering, and is a mean over directions unless one is named. Relaxation times were summed over a mesh of 29,791 wavevectors, except in the three lowest branches, which our own script summed over 6,000 distinct ones that crowd towards Γ. There the three- and four-phonon rates are interpolated, with the three-phonon ones near Γ calculated on meshes two and four times as fine. For longer waves than were calculated, both are taken to fall as the square of the frequency. What the full solution of the Boltzmann equation adds to the relaxation times' result was taken from a mesh of 9,261 wavevectors, and the tunnelling between branches was added."], "known_error": "This method missed our pass mark against measurements at 300 K. For 11 impurities that give few free carriers, r²SCAN's added thermal resistivity is typically off by a factor of 1.6, either way, where the mark was 1.5. The worst three are off by 2.5 to 3, and the conductivity itself typically by 22%. Of 21 pairs of their samples that differ clearly, 15 are in the right order. A twelfth impurity gave no result. It's much worse for dopants that give free carriers. For five in Si, 3C-SiC and GaN, the measured added resistivity is typically four times r²SCAN's, and can be far more, probably because the carriers' own scattering is left out. So these values aren't those of a crystal with that many free carriers. The change in the force constants is cut off beyond the nearest atoms, in every method alike. Against r²SCAN's own forces for a frozen sound wave, on ten dopants, that put the bonds' part of the scattering off by about 10% in the middle of the acoustic band, and by a typical factor of 1.5 (2.7 at worst) at the lowest frequencies tested, either way. Against published calculations of 12 defects, r²SCAN's added resistivity is within 40% for nine. For three shallow dopants it's about two to four times smaller than theirs, which we haven't explained."}, "results": {"r²SCAN": {"mean_conductivity_at_300_K_without_free_carriers_W_per_m_K": {"pure": 477, "1e17 per cm³": 475, "1e18 per cm³": 460, "1e19 per cm³": 361, "1e20 per cm³": 164, "1e21 per cm³": 44.7}, "defects_per_cm3_that_lower_it_by": {"a tenth": 3.1e+18, "half": 4.1e+19}, "with_1e20_defects_per_cm3": {"fall_at_300_K_percent": 66, "added_thermal_resistivity_at_300_K_m_K_per_kW": 4.0, "other_conductivities_W_per_m_K": {"at 200 K": {"pure": 921, "with_defects": 220}, "at 400 K": {"pure": 317, "with_defects": 133}, "at 600 K": {"pure": 190, "with_defects": 99.9}, "with boundaries that limit free paths to 20 nm, at 300 K": {"pure": 37.9, "with_defects": 26.5}, "with boundaries that limit free paths to 100 nm, at 300 K": {"pure": 115, "with_defects": 51.4}, "with boundaries that limit free paths to 1000 nm, at 300 K": {"pure": 282, "with_defects": 83.9}}, "below_which_half_of_the_heat_is_carried_by_relaxation_times_at_300_K": {"frequency_THz": {"pure": 5.7}, "free_path_nm": {"pure": 470}}, "mean_scattering_rates_of_phonons_at_300_K_per_ns": {"2 THz": {"by_the_defects": 1.1, "in_the_pure_crystal": 1.9}, "3 THz": {"by_the_defects": 6.2, "in_the_pure_crystal": 9.2}, "4 THz": {"by_the_defects": 22, "in_the_pure_crystal": 8.1}, "6 THz": {"by_the_defects": 130, "in_the_pure_crystal": 25}, "8 THz": {"by_the_defects": 210, "in_the_pure_crystal": 28}, "12 THz": {"by_the_defects": 130, "in_the_pure_crystal": 100}}}, "lowest_resonance": {"frequency_THz": 12}, "the_neighbours_of_the_empty_site": [{"to": "4 C", "distance_Å": 2.11}], "Si's_neighbours_in_the_pure_crystal": [{"to": "4 C", "distance_Å": 1.89, "stretching_constant_eV_per_Å2": 10.0}]}, "HSE06": {"mean_conductivity_at_300_K_without_free_carriers_W_per_m_K": {"pure": 517, "1e17 per cm³": 515, "1e18 per cm³": 494, "1e19 per cm³": 373, "1e20 per cm³": 159, "1e21 per cm³": 42.1}, "defects_per_cm3_that_lower_it_by": {"a tenth": 2.5e+18, "half": 3.3e+19}, "with_1e20_defects_per_cm3": {"fall_at_300_K_percent": 69, "added_thermal_resistivity_at_300_K_m_K_per_kW": 4.3, "other_conductivities_W_per_m_K": {"at 200 K": {"pure": 986, "with_defects": 209}, "at 400 K": {"pure": 344, "with_defects": 132}, "at 600 K": {"pure": 207, "with_defects": 100}, "with boundaries that limit free paths to 20 nm, at 300 K": {"pure": 39.1, "with_defects": 26.9}, "with boundaries that limit free paths to 100 nm, at 300 K": {"pure": 121, "with_defects": 51.8}, "with boundaries that limit free paths to 1000 nm, at 300 K": {"pure": 305, "with_defects": 82.6}}, "below_which_half_of_the_heat_is_carried_by_relaxation_times_at_300_K": {"frequency_THz": {"pure": 5.8}, "free_path_nm": {"pure": 510}}, "mean_scattering_rates_of_phonons_at_300_K_per_ns": {"2 THz": {"by_the_defects": 1.4, "in_the_pure_crystal": 1.9}, "3 THz": {"by_the_defects": 7.6, "in_the_pure_crystal": 8.5}, "4 THz": {"by_the_defects": 28, "in_the_pure_crystal": 7.4}, "6 THz": {"by_the_defects": 180, "in_the_pure_crystal": 22}, "8 THz": {"by_the_defects": 220, "in_the_pure_crystal": 28}, "12 THz": {"by_the_defects": 130, "in_the_pure_crystal": 91}}}, "lowest_resonance": {"frequency_THz": 11}, "the_neighbours_of_the_empty_site": [{"to": "4 C", "distance_Å": 2.11}], "Si's_neighbours_in_the_pure_crystal": [{"to": "4 C", "distance_Å": 1.88, "stretching_constant_eV_per_Å2": 10.5}]}, "PBEsol": {"mean_conductivity_at_300_K_without_free_carriers_W_per_m_K": {"pure": 463, "1e17 per cm³": 461, "1e18 per cm³": 445, "1e19 per cm³": 344, "1e20 per cm³": 151, "1e21 per cm³": 41.6}, "defects_per_cm3_that_lower_it_by": {"a tenth": 2.9e+18, "half": 3.7e+19}, "with_1e20_defects_per_cm3": {"fall_at_300_K_percent": 67, "added_thermal_resistivity_at_300_K_m_K_per_kW": 4.4, "other_conductivities_W_per_m_K": {"at 200 K": {"pure": 892, "with_defects": 204}, "at 400 K": {"pure": 306, "with_defects": 123}, "at 600 K": {"pure": 182, "with_defects": 92.2}, "with boundaries that limit free paths to 20 nm, at 300 K": {"pure": 37.5, "with_defects": 26.0}, "with boundaries that limit free paths to 100 nm, at 300 K": {"pure": 113, "with_defects": 50.2}, "with boundaries that limit free paths to 1000 nm, at 300 K": {"pure": 279, "with_defects": 80.8}}, "below_which_half_of_the_heat_is_carried_by_relaxation_times_at_300_K": {"frequency_THz": {"pure": 5.5}, "free_path_nm": {"pure": 510}}, "mean_scattering_rates_of_phonons_at_300_K_per_ns": {"2 THz": {"by_the_defects": 1.4, "in_the_pure_crystal": 2.6}, "3 THz": {"by_the_defects": 7.6, "in_the_pure_crystal": 8.7}, "4 THz": {"by_the_defects": 27, "in_the_pure_crystal": 7.2}, "6 THz": {"by_the_defects": 150, "in_the_pure_crystal": 25}, "8 THz": {"by_the_defects": 200, "in_the_pure_crystal": 32}, "12 THz": {"by_the_defects": 130, "in_the_pure_crystal": 100}}}, "lowest_resonance": {"frequency_THz": 10}, "the_neighbours_of_the_empty_site": [{"to": "4 C", "distance_Å": 2.11}], "Si's_neighbours_in_the_pure_crystal": [{"to": "4 C", "distance_Å": 1.89, "stretching_constant_eV_per_Å2": 10.1}]}}, "agreement": "At 300 K, 1e20 of these defects per cm³ lower the mean conductivity by 66% in r²SCAN, 69% in HSE06 and 67% in PBEsol. So the methods agree closely on the added resistivity, whose largest value is 1.11 times the smallest. The lowest resonance is at 12 THz in r²SCAN, 11 THz in HSE06 and 10 THz in PBEsol.", "structure": {"host": {"cell_in_Å": {"r²SCAN": {"a": 4.354}, "HSE06": {"a": 4.344}, "PBEsol": {"a": 4.358}}, "sites_in_r²SCAN": [["Si", "4a", 0.0, 0.0, 0.0], ["C", "4c", 0.25, 0.25, 0.25]], "starting_structure": "a measured one from the Crystallography Open Database"}, "nearby_atoms_in_r²SCAN_in_Å_from_the_empty_site_with_x_along_a_and_y_in_the_plane_of_a_and_b": [["C", 1.22, 1.22, 1.22], ["C", -1.22, 1.22, -1.22], ["C", 1.22, -1.22, -1.22], ["C", -1.22, -1.22, 1.22], ["Si", 2.19, 2.19, -0.03], ["Si", -2.19, -0.03, -2.19], ["Si", 0.03, 2.19, -2.19], ["Si", 2.19, -0.03, 2.19], ["Si", 2.19, -2.19, 0.03], ["Si", -0.03, -2.19, -2.19], ["Si", 2.19, 0.03, -2.19], ["Si", -2.19, 2.19, 0.03], ["Si", -0.03, 2.19, 2.19], ["Si", -2.19, -2.19, -0.04], ["Si", 0.04, -2.19, 2.19], ["Si", -2.19, 0.04, 2.19]]}, "notes": {"on all the methods": ["These values are for this defect alone, spread at random, with no clusters or precipitates. The higher concentrations may be far more than the crystal can dissolve.", "A charged defect comes with free carriers or with other defects that balance its charge, and their own scattering is left out, as is any heat that carriers conduct. For a shallow dopant, the free carriers can scatter more than the dopant does.", "The charge's pull on the ions is included only within the supercell. In 16 tests in r²SCAN, carrying it on to 11 Å by Coulomb's law typically raised the added resistivity by about 10% (from −4 to +21%), so it's probably a little low here, unless other charges screen that pull. The rates at the lowest frequencies typically rose by half, and at most nearly threefold, while some others fell. In 56 more tests it moved the lowest resonance by over 10% in about a tenth, and at most by a factor of two.", "Spin–orbit coupling is left out.", "In r²SCAN, the added resistivity at 1e20 per cm³ changes by 6.7% without the finest mesh of wavevectors, by relaxation times, and by 19% if the second neighbours' own force constants come from the strain alone. So the change in the bonds reaches far, and some of it probably lies beyond the atoms that were moved.", "The pure crystal's own force constants and scattering rates were calculated once beforehand, in 93 core-hours, which the runs below leave out.", "VASP prints its BRMIX warning once in a charged cell's first, rough run, since that starts from neutral atoms' density. That one is harmless."], "on PBEsol": ["Its highest filled level lies only 0.21 eV below the lowest empty one of that spin. The force constants are sensitive to that gap, and phonons may also scatter by exciting the electrons, which is left out.", "Left free, it lost some of the symmetry of r²SCAN's structure in the small supercell, but gained only 2 meV by that. The single k-point lacks that symmetry too and is the likely cause, so it was relaxed again with the symmetry held, and that is the structure used."]}, "run_times": ["r²SCAN relaxation in VASP, 4 runs (63 to 215 atoms): 243 to 1,179 s each on 32 vCPUs (AMD EPYC, Intel Xeon).", "r²SCAN relaxation in VASP (63 atoms): 47 s on 16 vCPUs (AMD EPYC).", "r²SCAN force constants in VASP (63 atoms): 182 s on 16 vCPUs (AMD EPYC).", "the change in the force constants, and the supercell's stability, 4 runs: 1 to 2 s each on 4 vCPUs (AMD EPYC, Intel Xeon).", "r²SCAN force constants in VASP (215 atoms): 1,532 s on 32 vCPUs (AMD EPYC).", "the T-matrix, and the Boltzmann equation in phono3py, 3 runs: 243 to 318 s each on 16 vCPUs (AMD EPYC, Intel Xeon).", "the scattering's phase shifts, for any resonances, 3 runs: 76 to 83 s each on 16 vCPUs (Intel Xeon).", "HSE06 relaxation in VASP (63 atoms): 327 s on 16 vCPUs (AMD EPYC).", "HSE06 force constants in VASP (63 atoms): 189 s on 16 vCPUs (Intel Xeon).", "PBEsol relaxation in VASP, 2 runs (63 atoms): 59 to 82 s each on 16 vCPUs (AMD EPYC).", "PBEsol force constants in VASP (63 atoms): 100 s on 16 vCPUs (AMD EPYC)."]}